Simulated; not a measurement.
{"property": "adsorption energy", "adsorbate": "Hacac", "adsorbate_name": "acetylacetone (enol)", "adsorbate_formula": "C5H8O2", "surface": "bare hexagonal La₂O₃(0001)", "series": ["Adsorption of Hacac on bare oxides, changing the oxide", "Adsorption of Hacac on hexagonal La₂O₃(0001), changing how the surface is ended"], "definition": "The energy of the slab with one adsorbate, less those of the relaxed clean slab and the free adsorbate, so that a negative one means binding. It has no zero-point, thermal or spin–orbit term.", "method": "Plane-wave PAW DFT, with a dipole correction and Gaussian smearing of 0.01 eV, extrapolated to none. r²SCAN+rVV10 relaxed the slabs at a cutoff of 570 eV with the Γ point. rev-vdW-DF2, RPBE-D3, HSE06-D3 and ωB97M-V are self-consistent single points on those structures, at 510 eV (570 for ωB97M-V). D3 is the dftd3 library's, with zero damping for RPBE and Becke–Johnson damping for HSE06. The free adsorbate is in a box, at Γ, relaxed from a conformer that the learned potential OrbMol chose. The DFT code's cutoffs are the middle of a smooth edge, and its single points have its search for lower electronic states. The slab's runs have no spin, and that with the adsorbate was tested for a magnetic state.", "slab": "The slab was cut from the bulk crystal, with 2 layers of five planes, of which the lowest is held. Its back is bare and relaxed. Its cell has 54 O and 36 La, and one adsorbate on one side, which is 0.83 per nm².", "search": "The learned potential PET-MAD with D3 and another learned potential proposed poses from 240 starts and 48 further moves. DFT took a few steps in 12 trials, and went on to relax 6. The search was for the whole molecule, and didn't look for its reactions, whose products may lie much lower. Starts were put in contact, so a barrier may lie between the gas and a structure here.", "known_errors": "Against 25 measured energies of small molecules on bare MgO, TiO₂ and ZnO, r²SCAN+rVV10 passed our check. It missed them by 0.12 eV on average (20% of their mean), always binding too strongly, and changes between like cases by 0.08 eV (23%). The other methods' errors in the energies were 9% in rev-vdW-DF2, 17% in RPBE-D3, 24% in HSE06-D3 and 19% in ωB97M-V. In 76 adsorptions of molecules on silicon and, less often, its oxide and nitride, mostly weak ones, the mean differences from our values corrected to CCSD(T) were 8% (0.05 eV) for r²SCAN+rVV10, 10% for rev-vdW-DF2, 12% for ωB97M-V, 15% for RPBE-D3 and 17% for HSE06-D3. In 70 random cases, two searches that were at least as thorough as this one differed by over 0.05 eV in five (by up to 1.2 eV, or about 50%), and in a sixth only one of them found a minimum with the molecule whole. So a lower structure is missed in a few per cent or more. In 25 cases, 1.3 to 2 times the area moved the energy by 0.02 eV on average (1%), and 0.19 at most. In 27 cases on nine crystalline faces, a slab half as thick again moved it by 0.01 eV on average (1%) and 0.08 at most, but on rutile TiO₂(110) the thickness moved it by up to 0.3 eV (12%).", "adsorption_energy_eV": {"r²SCAN+rVV10": -1.47, "rev-vdW-DF2": -1.15, "RPBE-D3": -0.79, "HSE06-D3": -1.76, "ωB97M-V": -1.65}, "agreement": "The 5 functionals agree on the sign. They span 0.97 eV, or 66% of r²SCAN+rVV10's value.", "lower_product_from_another_start": {"about": "So in r²SCAN+rVV10 the whole adsorbate is at best metastable. The barrier to this wasn't calculated and may be high, and other products may lie lower.", "binding": "It is split into C5H7O2 (bonded to the surface's La) and H (bonded to the surface's O). Within the adsorbate 1 O–H bond opened. Within the slab 1 La–O bond formed.", "energy_from_the_same_zero_eV": {"r²SCAN+rVV10": -1.92, "rev-vdW-DF2": -1.56, "RPBE-D3": -1.33, "HSE06-D3": -2.05, "ωB97M-V": -2.02}}, "log10_of_the_desorption_rate_per_s": {"about": "Only an estimate, which takes the binding energy for the barrier. Its prefactor of 1e16 per second is assumed, and could be off by two or three powers of ten. Each 0.1 eV of error in the energy is about another, and r²SCAN+rVV10 mostly binds too strongly, so the true rate is probably higher, and may lie outside the range. A reaction may come first.", "150 °C": {"r²SCAN+rVV10": -2, "range_over_the_functionals": [-5, 7]}, "300 °C": {"r²SCAN+rVV10": 3, "range_over_the_functionals": [1, 9]}}, "in_r²SCAN+rVV10": {"geometry": {"about": "A bond here is a distance within 0.4 Å of the sum of two covalent radii, or 0.3 Å with H.", "binding": "2 of its O are each bonded to 1 La of the surface; 1 of its C is bonded to 1 O of the surface; 1 of its C is bonded to 1 La of the surface.", "bonds_to_the_surface": {"adsorbate O (which had bonds to 1 C) to surface La (which had bonds to 6 O)": {"ang": [2.48], "bond_index_ICOBI": [0.41]}, "adsorbate O (which had bonds to 1 C and 1 H) to surface La (which had bonds to 6 O)": {"ang": [2.59], "bond_index_ICOBI": [0.3]}, "adsorbate C (which had bonds to 2 C and 1 O) to surface O (which had bonds to 3 La)": {"ang": [1.43], "bond_index_ICOBI": [0.92]}, "adsorbate C (which had bonds to 2 C and 1 H) to surface La (which had bonds to 6 O)": {"ang": [2.87], "bond_index_ICOBI": [0.19]}}, "height_of_its_lowest_O_over_the_outermost_O_ang": 1.75, "its_most_changed_bonds_free_and_adsorbed_ang": {"C–C": [[1.376, 1.514], [1.426, 1.372], [1.486, 1.519], [1.501, 1.505]], "C–O": [[1.312, 1.435], [1.254, 1.306]], "O–H": [[1.036, 1.003]]}, "largest_move_in_the_slab_but_for_H_ang": {"O": 0.68}, "shortest_distance_to_its_periodic_images_ang": 5.15}, "parts_of_the_energy_eV": {"straining_the_slab": 1.18, "straining_the_adsorbate": 2.14, "between_its_periodic_images_without_the_slab": -0.01, "joining_the_two_in_those_shapes": -4.78}, "rVV10's_term_within_the_whole_eV": -0.52, "bader_charges_e": {"net_on_the_adsorbate's_atoms": -0.25, "at_its_closest_bonds_before_and_after": {"adsorbate O (which had bonds to 1 C)": [-1.2, -1.28], "adsorbate O (which had bonds to 1 C and 1 H)": [-1.2, -1.19], "adsorbate C (which had bonds to 2 C and 1 O)": [0.68, 0.99], "surface O (which had bonds to 3 La)": [-1.38, -1.27]}}, "dipole_of_the_free_adsorbate_debye": 3.12, "shift_of_the_vacuum_level_on_adsorption_eV": 0.12, "other_relaxed_structures": [{"binding": "2 of its O are each bonded to 1 La of the surface.", "closest_bonds": ["adsorbate O (which had bonds to 1 C) to surface La (which had bonds to 6 O), 2.68 Å", "adsorbate O (which had bonds to 1 C and 1 H) to surface La (which had bonds to 6 O), 2.90 Å"], "energy_from_the_same_zero_eV": -1.1}], "structure": {"about": "In Å, from the slab's nearest atom, with z along the outward normal.", "cell_ang": [[11.786, 0.0, 0.0], [-5.893, 10.207, 0.0], [0.0, 0.0, 31.0]], "adsorbate": ["C -2.45 -3.41 2.19", "C -1.23 -2.68 1.70", "O -0.22 -3.43 1.34", "C -1.20 -1.31 1.67", "C 0.04 -0.50 1.34", "C 0.20 0.69 2.28", "O 1.22 -1.31 1.45", "H -2.29 -3.73 3.23", "H -2.59 -4.33 1.62", "H -3.35 -2.80 2.16", "H -2.05 -0.76 2.06", "H 1.11 1.23 2.02", "H -0.66 1.36 2.20", "H 0.28 0.35 3.32", "H 0.90 -2.26 1.46"], "nearest_atoms_of_the_slab": ["O 0.00 0.00 0.00", "La 0.12 -4.54 -0.85", "La 2.11 -1.17 -0.98", "O 2.14 -3.45 -0.53", "La -1.99 -1.12 -1.09", "O -1.96 -3.45 -1.06", "La -3.95 -4.62 -1.06", "O -3.87 0.00 -0.38", "O 2.02 3.40 -0.28", "La 0.07 2.31 -0.98", "O -1.88 3.38 -0.32", "O -5.81 -3.43 -0.37", "O 4.03 0.01 -0.46", "O 0.08 -6.82 -0.31"]}}, "orbital_levels_from_the_vacuum_eV": {"about": "A thin slab's edges differ from a thick crystal's, and may be those of either face. An empty level within 1.2 eV of the vacuum is left out.", "r²SCAN+rVV10": {"clean_slab_over_the_whole_zone": {"highest_filled": -5.74, "lowest_empty": -1.34}, "free_adsorbate": {"highest_filled": -6.14, "lowest_empty": -2.11}, "clean_slab_on_the_mesh": {"highest_filled": -5.81, "lowest_empty": -1.34}, "with_the_adsorbate_on_the_mesh": {"highest_filled": -5.52, "lowest_empty": -1.49, "shares_of_those_on_the_adsorbate": [0.8, 0.02]}}, "HSE06": {"clean_slab_over_the_whole_zone": {"highest_filled": -6.36}, "free_adsorbate": {"highest_filled": -6.67, "lowest_empty": -1.78}, "clean_slab_on_the_mesh": {"highest_filled": -6.44}, "with_the_adsorbate_on_the_mesh": {"highest_filled": -6.04, "shares_of_those_on_the_adsorbate": [0.83]}}}, "runs_below": "They are those on the slab with its adsorbate, and any that ran out of memory. The references' had like inputs, and are left out with their warnings. The first steps were stopped after six on purpose, which the DFT code can call a failure.", "run_times": ["relaxations with a learned potential, and not DFT (105 atoms): 25 s on one shared H100.", "search for poses with the learned potential PET-MAD-S 1.6.0 and D3 (105 atoms): 1,642 s on 16 vCPUs (AMD EPYC).", "r²SCAN+rVV10 first steps from several poses in the DFT code, 4 runs (105 atoms): 223 to 394 s each on 8 vCPUs (AMD EPYC).", "r²SCAN+rVV10 relaxation, 6 runs (105 atoms): 135 to 382 s each on 8 vCPUs (AMD EPYC).", "r²SCAN+rVV10 single point, 3 runs (105 atoms): 163 to 242 s each on 8 vCPUs (AMD EPYC).", "rev-vdW-DF2 and RPBE single points, 2 runs (105 atoms): 57 to 65 s each on 8 vCPUs (AMD EPYC).", "HSE06 single point, 2 runs (105 atoms): 12 to 14 s each on one H200.", "ωB97M-V single point, 2 runs (105 atoms): 28 to 29 s each on one H200."]}